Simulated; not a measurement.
{"reaction": "Te(NEtMe)2 → Te(NEtMe) + NEtMe", "what": "Loss of NEtMe from bis(ethylmethylamido)tellurium as a radical, in the gas", "ligands": {"NEtMe": "ethylmethylamido"}, "about": "Each species is calculated as one uncharged molecule in vacuum, in its lowest form found, whatever its form in a real solid, liquid or vapour. Molecules are chosen to fill series, and some have never been made.", "series": ["Loss of NEtMe from M(NEtMe)2 as a radical, in the gas", "Loss of X from TeX2 as a radical, in the gas", "Loss of NEtMe from Te(NEtMe)Z as a radical, in the gas"], "method": {"program": "The DFT code, in Gaussian basis sets, with all electrons and scalar relativity (X2C).", "structures": "Shapes, conformers and spins were searched with the learned potential OrbMol-v2. The lowest few of each spin were then relaxed in PBE0-D3(BJ), which also gave the harmonic vibrations. That used x2c-TZVPPall on C and H, and the energies' basis on other atoms.", "energies": "Single points on those structures, each with a search for lower electronic states, in x2c-TZVPPall (quadruple zeta from K on) with added diffuse functions, and with no counterpoise correction. Open shells are unrestricted, and so is a singlet where that lowers it. Each species has the spin that is lowest in ωB97M-V, which is the main method. ωB97M(2) is a double hybrid.", "CCSD(T)": "On restricted Hartree–Fock orbitals, in x2c-TZVPPall, plus MP2's change on going to x2c-QZVPPall with added diffuse functions. Hf to Hg instead have cc-pwCVTZ-PP and cc-pwCVQZ-PP, with core potentials. The valence is correlated, with any shells just under it, and the rest is frozen. It isn't extrapolated to a complete basis.", "thermal_terms": "An ideal gas at 1 bar, of rigid rotors with PBE0-D3(BJ)'s unscaled harmonic vibrations. The entropy of modes under about 100 cm⁻¹ is damped by Grimme's formula. Only one conformer counts, so entropies and free energies of floppy molecules are rough. All the methods share these terms, and the spin–orbit shift.", "charges_and_bond_orders": "Intrinsic charges and spin populations come from the DFT code's own form of intrinsic atomic orbitals, and bond orders are Wiberg–Mayer indices in similar orbitals.", "spin_orbit_coupling": "Its shift is that of self-consistent two-component PBE0, in a triple-zeta basis with spin–orbit core potentials on heavy atoms. A light degenerate radical has its first-order lowering instead, and a free F, Cl or Br atom has its hydride's shift plus that lowering (an atom's from the DFT code's built-in PBE atom)."}, "check_against_measurements": "This reaction counts as unchecked, as the check had too few cases like it. On 36 measured main-group bond enthalpies (nearly all to H, halogens or alkyls, and none of them to Ga or In), ωB97M-V is off by a mean of 10 kJ/mol (3.1%), and passes the marks that were set beforehand.", "check_of_the_search": "Of 139 random reactions that were searched again, with 2.5 times the effort and other random starts, 0 of 263 species and 2 of 32 saddles came out over 4 kJ/mol lower. The largest fall in a barrier was 41 kJ/mol (13%). The reaction enthalpies moved by a mean of 0.1 kJ/mol (0.04%). That leaves out 1 whose repeat hadn't ended.", "products_less_reactants": {"enthalpy_at_298_K_kJ_per_mol": {"ωB97M-V": 169.9, "PBE0-D3(BJ)": 162.8, "r²SCAN-D4": 145.8, "ωB97M(2)": 180.7, "CCSD(T)": 180.7}, "agreement": "The 5 values agree on its sign. They span 35 kJ/mol, or 21% of ωB97M-V's.", "its_parts_kJ_per_mol": {"ωB97M-V electronic energy": 185.0, "spin–orbit shift": -4.1, "PBE0-D3(BJ) zero-point energy": -12.8, "heating to 298 K": 1.8}, "PBE0-D3(BJ)_entropy_at_298_K_J_per_mol_K": 212, "ωB97M-V_Gibbs_energy_at_1_bar_kJ_per_mol": {"298 K": 107, "500 K": 63, "700 K": 21}, "D3(BJ)_dispersion's_part_of_PBE0's_value_kJ_per_mol": 21.6}, "the_broken_bond_in_PBE0-D3(BJ)": {"ligand": "NEtMe", "distances_Å": {"Te–N": 2.003}, "bond_order": 0.88, "relaxed_force_constant_N_per_m": 264, "ligand's_intrinsic_charge_e": -0.3, "ligand's_Bader_charge_e": -0.46, "electronic_energy_to_part_the_unrelaxed_fragments_kJ_per_mol": 189, "their_relaxation_afterwards_kJ_per_mol": {"the rest": -2, "the ligand": -10}}, "ceilings_on_the_rate": {"method": "A rough ceiling, as no path was searched: the equilibrium constant, times the rate at which the two products would rejoin if every collision of hard spheres 5 Å across did so, and at most kT/h. A barrier to rejoining, a change of spin or the need to line up makes the real rate lower, perhaps by powers of ten. It's the forward rate alone, in the high-pressure limit, so a small molecule at a reactor's pressure can be far slower, and a surface far faster. The rates aren't checked against measurements, and an error of 10 kJ/mol changes one 8-fold at 300 °C. The methods share their entropies, whose error can be tenfold too, and isn't in the spread.", "200 °C": {"log10_of_the_rate_per_s": {"ωB97M-V": 2.1, "PBE0-D3(BJ)": 2.9, "r²SCAN-D4": 4.8, "ωB97M(2)": 1.0, "CCSD(T)": 1.0}, "spread_across_methods_in_powers_of_ten": 3.9, "in_ωB97M-V": {"set_by": "the products' parting", "ΔH_kJ_per_mol": 168, "log10_of_the_prefactor_of_exp(−ΔH/RT)_per_s": 20.7}}, "300 °C": {"log10_of_the_rate_per_s": {"ωB97M-V": 5.4, "PBE0-D3(BJ)": 6.0, "r²SCAN-D4": 7.6, "ωB97M(2)": 4.4, "CCSD(T)": 4.4}, "spread_across_methods_in_powers_of_ten": 3.2, "in_ωB97M-V": {"set_by": "the products' parting", "ΔH_kJ_per_mol": 167, "log10_of_the_prefactor_of_exp(−ΔH/RT)_per_s": 20.6}}, "400 °C": {"log10_of_the_rate_per_s": {"ωB97M-V": 7.6, "PBE0-D3(BJ)": 8.2, "r²SCAN-D4": 9.5, "ωB97M(2)": 6.8, "CCSD(T)": 6.8}, "spread_across_methods_in_powers_of_ten": 2.7, "in_ωB97M-V": {"set_by": "the products' parting", "ΔH_kJ_per_mol": 166, "log10_of_the_prefactor_of_exp(−ΔH/RT)_per_s": 20.5}}}, "species": [{"species": "Te(NEtMe)2", "name": "bis(ethylmethylamido)tellurium", "formula": "C6H16N2Te", "spin": "singlet", "starts_relaxed": {"by the learned potential": 32, "by DFT, until clearly higher": 3}, "in_PBE0-D3(BJ)": {"bonds_to_the_centre": [{"ligand": "NEtMe", "count": 2, "distances_Å": {"Te–N": 2.003}, "bond_order": 0.88, "relaxed_force_constant_N_per_m": 264, "ligand's_intrinsic_charge_e": -0.3}], "angles_degrees": {"N–Te–N": [110]}, "centre's_charge_e": {"intrinsic": 0.59, "Bader": 0.92}, "dipole_moment_D": 1.35, "highest_filled_level_eV": -5.9, "orbital_gap_eV": 5.56, "zero_point_energy_kJ_per_mol": 579.5, "entropy_at_298_K_J_per_mol_K": 470, "strongest_harmonic_infrared_bands_[cm⁻¹,km/mol]": [[1020, 82], [2987, 139], [2999, 162], [3035, 89], [3124, 75]], "atoms_Å": "Te 0.000 0.000 0.000; C -1.113 -1.184 3.445; C -0.122 -0.118 3.005; N -0.503 0.640 1.830; C -1.629 1.523 2.018; H -0.756 -1.689 4.345; H -2.092 -0.758 3.672; H -1.243 -1.935 2.664; H 0.847 -0.580 2.809; H 0.026 0.597 3.827; H -2.573 1.000 2.225; H -1.775 2.134 1.128; H -1.434 2.191 2.866; C -3.624 -1.176 0.030; C -2.550 -1.211 -1.046; N -1.207 -1.491 -0.577; C -1.005 -2.834 -0.088; H -3.689 -2.124 0.567; H -3.417 -0.388 0.757; H -4.602 -0.979 -0.414; H -2.530 -0.254 -1.573; H -2.809 -1.978 -1.788; H -1.306 -3.554 -0.858; H -1.577 -3.067 0.820; H 0.050 -2.994 0.134"}}, {"species": "Te(NEtMe)", "name": "(ethylmethylamido)tellurium", "formula": "C3H8NTe", "spin": "doublet", "⟨S²⟩_in_ωB97M-V": 0.756, "starts_relaxed": {"by the learned potential": 24, "by DFT, until clearly higher": 2}, "in_PBE0-D3(BJ)": {"bonds_to_the_centre": [{"ligand": "NEtMe", "count": 1, "distances_Å": {"Te–N": 1.978}, "bond_order": 1.21, "relaxed_force_constant_N_per_m": 350, "ligand's_intrinsic_charge_e": -0.09}], "centre's_charge_e": {"intrinsic": 0.09, "Bader": 0.3}, "centre's_intrinsic_spin_population": 0.66, "dipole_moment_D": 2.4, "highest_filled_level_eV": -5.74, "orbital_gap_eV": 2.89, "zero_point_energy_kJ_per_mol": 289.0, "entropy_at_298_K_J_per_mol_K": 368, "strongest_harmonic_infrared_bands_[cm⁻¹,km/mol]": [[1033, 29], [3007, 51], [3018, 65], [3056, 47], [3133, 43]], "atoms_Å": "Te 0.000 0.000 0.000; C 3.432 1.587 -0.432; C 2.974 0.140 -0.346; N 1.703 -0.105 -0.999; C 1.742 -0.166 -2.440; H 4.392 1.710 0.072; H 2.704 2.241 0.052; H 3.554 1.912 -1.467; H 3.722 -0.516 -0.808; H 2.879 -0.155 0.699; H 0.767 -0.455 -2.826; H 2.484 -0.906 -2.762; H 2.014 0.798 -2.884"}}, {"species": "NEtMe", "name": "ethylmethylaminyl radical", "formula": "C3H8N", "smiles": "CC[N]C", "spin": "doublet", "⟨S²⟩_in_ωB97M-V": 0.754}], "run_times": ["search over shapes, conformers and spins, with the learned potential OrbMol-v2, 3 runs (12 to 25 atoms): 22 to 152 s each on 4 vCPUs (AMD EPYC, Intel Xeon).", "PBE0-D3(BJ) relaxations and vibrations, in the DFT code (25 atoms): 666 s on 8 vCPUs (Intel Xeon).", "single points in four functionals, with PBE0's charges and bond orders, in the DFT code (25 atoms): 256 s on 8 vCPUs (AMD EPYC).", "PBE0-D3(BJ) relaxations and vibrations, in the DFT code, 2 runs (12 to 13 atoms): 32 to 290 s each on 4 vCPUs (AMD EPYC).", "single points in four functionals, with PBE0's charges and bond orders, in the DFT code, 2 runs (12 to 13 atoms): 47 to 128 s each on 4 vCPUs (AMD EPYC).", "PBE0 single points without and with spin–orbit coupling, in the DFT code (25 atoms): 23 s on 8 vCPUs (AMD EPYC).", "CCSD(T) in a triple-zeta basis, and MP2 in a quadruple-zeta one, in the DFT code (25 atoms): 27 s on one H200.", "PBE0 single points without and with spin–orbit coupling, in the DFT code, 2 runs (12 to 13 atoms): 33 to 72 s each on 4 vCPUs (AMD EPYC).", "CCSD(T) in a triple-zeta basis, and MP2 in a quadruple-zeta one, in the DFT code (13 atoms): 410 s on 16 vCPUs (AMD EPYC).", "CCSD(T) in a triple-zeta basis, and MP2 in a quadruple-zeta one, in the DFT code (12 atoms): 94 s on 8 vCPUs (AMD EPYC).", "PBE0-D3(BJ) single points of the two unrelaxed fragments, in the DFT code (13 atoms): 14 s on 8 vCPUs (Intel Xeon)."]}